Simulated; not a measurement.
{"formula": "As2O5", "space_group": "P2_12_12_1", "property": "large polarons", "method": {"name": "r²SCAN, by Fröhlich's model and Feynman's solution of it, from the band masses, the Born charges and the vibrations at Γ", "program": "dft", "known_error": "In our tests on six simple semiconductors and halides, the electrons' coupling lay within 20% of the value that follows from measurements in five (listed by Devreese, arXiv:cond-mat/0004497) and was half of it in CuCl (whose measured phonon we took from memory), and holes, edges of d or f bands and compounds of Pb, Bi or Po weren't tested."}, "notes": ["Spin–orbit coupling is left out. Where an edge is made of the levels of As, other than s levels, it can change that carrier's mass severalfold, and the other values change with the mass.", "Masses are in electron masses, at the polar phonons' energy from each band edge, and α is the Fröhlich coupling. The model leaves out short-range forces, which can trap a carrier whatever its α.", "The remaining notes are on the crystal's structure and ground state.", "The gap in r²SCAN is typically 20 to 30% too narrow, by our tests."], "caution": "Some of these results are doubtful; see the notes after them.", "structure": {"cell": {"a": 4.643, "b": 8.49, "c": 8.692}, "sites": [["As", "4a", 0.1156, 0.0326, 0.284], ["As", "4a", 0.1221, 0.6528, 0.902], ["O", "4a", 0.0492, 0.0049, 0.4748], ["O", "4a", 0.0965, 0.3161, 0.5408], ["O", "4a", 0.1392, 0.1088, 0.7538], ["O", "4a", 0.1755, 0.52, 0.3306], ["O", "4a", 0.2109, 0.2233, 0.2525]], "relaxed_in": "r²SCAN", "starting_structure": "a measured one from the Crystallography Open Database"}, "values": {"electron_frohlich_coupling": 1.63, "electron_polaron_binding_meV": 125, "electron_polaron_mass_m_e": 0.56, "hole_frohlich_coupling": 7.17, "hole_polaron_binding_meV": null, "hole_polaron_mass_m_e": null, "mean_longitudinal_polar_phonon_meV": 75}, "ground_state": {"method": "r²SCAN", "program": "dft", "energy_above_hull_meV_per_atom": 0, "magnetic_order": "none"}, "notes_on_the_results": {"notes": ["ε∞ is 3.38 and ε₀ is 8.92, and 1/ε∞ − 1/ε₀, as a mean over directions, is 0.183. The longitudinal polar modes that screen most lie between 45 and 118 meV.", "Electrons, at Γ: the conductivity mass is 0.41, and α uses ⟨√m⟩² = 0.41. Summed over the polar modes, α is 1.63, and with a mean phonon of 75 meV the length √(ħ/2mω) is 11.1 Å. The polaron is bound by 125 meV, and its mass is 0.56.", "Holes, at Γ: the conductivity mass is 6.7, and α uses ⟨√m⟩² = 8.1. Summed over the polar modes, α is 7.17, and with a mean phonon of 75 meV the length √(ħ/2mω) is 2.5 Å. The polaron is bound by 628 meV, and its mass is 380. With the band's anisotropy, the coupling is taken to add to the polaron's mass as α = 8.84 would in a round band. By direction and band, the masses run from about 3.4 to 17 or more, so one mass stands for them only roughly. The polaron's binding and mass count as no value, since so strongly coupled a carrier may well trap itself and hop, which a large polaron's model doesn't describe."]}, "run_times": {"this_property": ["r²SCAN DFPT Γ-point phonons, permittivity and Born charges with their ground state (28 atoms, 54 k-points, further k-points of its own for the field's response): 2.8 min on 16 vCPUs (AMD EPYC).", "r²SCAN single point with band energies (28 atoms, 45 k-points, bands at 56 k-points): 18 s on 16 vCPUs (AMD EPYC).", "Together these used 50 vCPU-minutes."]}}